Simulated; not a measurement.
{"formula": "Ca6Ga2Al", "space_group": "Immm", "property": "magnetic ground state among collinear orders", "method": {"name": "r²SCAN", "program": "dft", "known_error": "On metals with no moment on V to Ni or in an f shell in our tests, it told rightly whether a magnet has a net moment or is an antiferromagnet in 4 of 7, gave moments to 7 of 18 that have no magnetic order, and made weak magnets' moments several times too large. Its competing phases and elements may have used any of our builds. Put on one zero, their energies agreed within 0.13 meV per atom in nine of ten, but about one magnetic run in fifty ended in another state."}, "notes": ["The moments are spins alone, and a site's is that within a sphere whose radius is about 0.4 of its atom's shortest bond.", "A label such as Ga1 counts that element's sites, in the structure's order.", "The polarisation is averaged over about 0.1 eV."], "caution": "Some of these results are doubtful; see the notes after them.", "structure": {"cell": {"a": 9.982, "b": 10.077, "c": 11.087}, "sites": [["Ca", "8l", 0, 0.3124, 0.2517], ["Ca", "8m", 0.1842, 0, 0.1624], ["Ca", "8n", 0.2808, 0.321, 0], ["Ga", "4g", 0, 0.1903, 0], ["Ga", "4i", 0, 0, 0.3846], ["Al", "2b", 0, 0.5, 0.5], ["Al", "2d", 0.5, 0, 0.5]], "relaxed_in": "r²SCAN", "starting_structure": "a calculated one from the Alexandria database"}, "values": {"magnetic_order": "ferromagnetic", "kind_of_order_is_decided_in_this_method": false, "net_moment_μB_per_formula_unit": 0.38, "magnetisation_T": 0.016, "site_moments_μB": {"Ga1": -0.11, "Al2": 0.04}, "spin_polarisation_at_fermi_level_percent": 28, "list_of_orders": [{"order": "parallel spins", "energy_meV_per_magnetic_atom": 0}, {"order": "no moments", "energy_meV_per_magnetic_atom": 64}]}, "ground_state": {"method": "r²SCAN", "program": "dft", "energy_above_hull_meV_per_atom": 44}, "notes_on_the_results": {"notes": ["By their coarse meshes of k-points, the list's energies can be several meV off.", "The magnetic order is undecided, since no order with opposed spins was tried. The values are for parallel spins. DFT often gives a metal weak moments that the real one lacks, so this one's may not be real.", "This is the lowest state found from two collinear starts. The list's distances and energies, per magnetic atom, are from rougher runs with fewer k-points, on the structure relaxed from parallel spins. With the two compared states relaxed and with the full k-points, the best other state lies 62 meV per magnetic atom higher. Most of the moment lies outside the spheres of the atoms that count as magnetic, so these energies aren't couplings between those atoms' spins. The atoms that count as magnetic here are half of the Ga."]}}